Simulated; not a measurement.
{"material": "amorphous Ge₀.₆Hf₀.₄O₁.₂₂N₀.₅₂ on 4H-SiC", "family": "amorphous insulators on GaN and silicon carbide", "design": {"channel": "4H-SiC", "host": "Ge", "guest": "Hf", "share": 0.4, "nitrogen": 0.3}, "what": "one periodic stack of amorphous Ge₀.₆Hf₀.₄O₁.₂₂N₀.₅₂ and 4H-SiC(0001), with two interfaces", "formula": "Hf16C120Ge24H24N24O56Si120", "method": "Quenched from the melt with the learned potential PET-MAD, and partly relaxed in r²SCAN with the channel's inner planes held. The barriers use this stack's line-up, HSE06 edges for the channel, and dielectric-dependent PBE0 edges for the vibrating glass. The channel is two mirrored halves, whose backs are capped with hydrogen and face each other across a gap.", "check_against_measurements": {"summary": "Barriers for holes were compared with 18 photoemission values from three groups, mostly of simple oxides on GaN. A change of insulator within one group's values was 0.63 eV off, against 1.03 eV for predicting no change, but among the metal oxides alone it was hardly better than predicting no change. Barriers for electrons failed the same check (1.6 eV off, no better than no change), and oxynitrides, the interface's own dipole and the other properties are unchecked.", "properties": {"barrier for holes": {"bar": "missed, with an error in a change of 0.63 eV, where 0.5 was allowed and predicting no change gives 1.03", "least_change_taken_as_resolved": "0.65 eV"}}, "failed": {"barrier for electrons": "an error in a change of 1.63 eV, against a bar of 0.50 and 1.60 for predicting no change"}}, "known_limit": "Against 12 measured cases on GaN and SiC, ten of this method's conduction edges were within about 0.8 eV, as often high as low. MgO's was about 3 eV too low, and that of an oxide of Al and Ti 1.5 eV too high. So a change in the barrier for electrons between insulators was no better than predicting none.", "caveats": ["By our own rule, a cell is partly crystallised if its cations' strongest Bragg peak is over half a perfect crystal's. Glassy ones have 0.15 to 0.4 of it, and some lie between.", "The hybrid's gaps of these glasses can miss those of real films by about 2 eV either way. Silica's is 9.9 eV against a measured 8.9 (Afanas'ev and Stesmans, 2000), and MgO's barriers on GaN are 2.3 eV for holes and 0.1 for electrons, against a measured 1.2 and 2.8 (Supardan and colleagues, 2019)."], "quench_ps": 13.8, "partly_crystallised": false, "strongest_bragg_peak_of_the_cations": 0.265, "barriers_ev": {"electrons": 0.458, "holes": 1.144}, "r2scan_gap_at_one_k_point_ev": 2.397, "largest_force_left_ev_angstrom": 0.105, "structure_from_learned_potential": {"lattice_angstrom": [[9.228, 5.328, 0.0], [-9.228, 5.328, 0.0], [0.0, 0.0, 45.865]], "sites_fractional": [["Si", 0.9988, 0.5029, 0.5977], ["Si", 0.1687, 0.8382, 0.597], ["Si", 0.9971, 0.9977, 0.6], ["Si", 0.1661, 0.3354, 0.5969], ["Si", 0.3335, 0.6673, 0.5966], ["Si", 0.3367, 0.1709, 0.5958], ["Si", 0.4968, 0.499, 0.5983], ["Si", 0.6685, 0.8396, 0.599], ["Si", 0.4973, 0.9991, 0.5973], ["Si", 0.667, 0.341, 0.5982], ["Si", 0.8339, 0.6663, 0.5967], ["Si", 0.8358, 0.1699, 0.5979], ["C", 0.1667, 0.6688, 0.5842], ["C", 0.3352, 0.0027, 0.5829], ["C", 0.1645, 0.1652, 0.5849], ["C", 0.3329, 0.5009, 0.5835], ["C", 0.5014, 0.8355, 0.5837], ["C", 0.5013, 0.3369, 0.5829], ["C", 0.6659, 0.6694, 0.5855], ["C", 0.8352, 0.0025, 0.5845], ["C", 0.6659, 0.1694, 0.5858], ["C", 0.8332, 0.501, 0.5831], ["C", 0.9997, 0.8352, 0.5841], ["C", 0.9996, 0.3365, 0.5838], ["Si", 0.1663, 0.6668, 0.5428], ["Si", 0.3338, 0.0003, 0.5422], ["Si", 0.1656, 0.1657, 0.543], ["Si", 0.3334, 0.5, 0.5425], ["Si", 0.5006, 0.8339, 0.5426], ["Si", 0.5005, 0.3342, 0.5423], ["Si", 0.6663, 0.6673, 0.5433], ["Si", 0.8339, 0.0001, 0.5431], ["Si", 0.6664, 0.1672, 0.5433], ["Si", 0.8332, 0.5, 0.5424], ["Si", 0.9999, 0.8341, 0.5428], ["Si", 0.9998, 0.3339, 0.5427], ["C", 0.1667, 0.5, 0.529], ["C", 0.3333, 0.8333, 0.529], ["C", 0.1667, 1.0, 0.529], ["C", 0.3333, 0.3333, 0.529], ["C", 0.5, 0.6667, 0.529], ["C", 0.5, 0.1667, 0.529], ["C", 0.6667, 0.5, 0.529], ["C", 0.8333, 0.8333, 0.529], ["C", 0.6667, 1.0, 0.529], ["C", 0.8333, 0.3333, 0.529], ["C", 0.0, 0.6667, 0.529], ["C", 0.0, 0.1667, 0.529], ["Si", 0.1667, 0.5, 0.4877], ["Si", 0.3333, 0.8333, 0.4877], ["Si", 0.1667, 1.0, 0.4877], ["Si", 0.3333, 0.3333, 0.4877], ["Si", 0.5, 0.6667, 0.4877], ["Si", 0.5, 0.1667, 0.4877], ["Si", 0.6667, 0.5, 0.4877], ["Si", 0.8333, 0.8333, 0.4877], ["Si", 0.6667, 1.0, 0.4877], ["Si", 0.8333, 0.3333, 0.4877], ["Si", 0.0, 0.6667, 0.4877], ["Si", 0.0, 0.1667, 0.4877], ["C", 0.1667, 0.6667, 0.474], ["C", 0.3333, 0.0, 0.474], ["C", 0.1667, 0.1667, 0.474], ["C", 0.3333, 0.5, 0.474], ["C", 0.5, 0.8333, 0.474], ["C", 0.5, 0.3333, 0.474], ["C", 0.6667, 0.6667, 0.474], ["C", 0.8333, 0.0, 0.474], ["C", 0.6667, 0.1667, 0.474], ["C", 0.8333, 0.5, 0.474], ["C", 0.0, 0.8333, 0.474], ["C", 0.0, 0.3333, 0.474], ["Si", 0.1667, 0.6667, 0.4328], ["Si", 0.3333, 0.0, 0.4328], ["Si", 0.1667, 0.1667, 0.4328], ["Si", 0.3333, 0.5, 0.4328], ["Si", 0.5, 0.8333, 0.4328], ["Si", 0.5, 0.3333, 0.4328], ["Si", 0.6667, 0.6667, 0.4328], ["Si", 0.8333, 0.0, 0.4328], ["Si", 0.6667, 0.1667, 0.4328], ["Si", 0.8333, 0.5, 0.4328], ["Si", 0.0, 0.8333, 0.4328], ["Si", 0.0, 0.3333, 0.4328], ["C", 1.0, 0.5, 0.4192], ["C", 0.1667, 0.8333, 0.4192], ["C", 0.0, 0.0, 0.4192], ["C", 0.1667, 0.3333, 0.4192], ["C", 0.3333, 0.6667, 0.4192], ["C", 0.3333, 0.1667, 0.4192], ["C", 0.5, 0.5, 0.4192], ["C", 0.6667, 0.8333, 0.4192], ["C", 0.5, 1.0, 0.4192], ["C", 0.6667, 0.3333, 0.4192], ["C", 0.8333, 0.6667, 0.4192], ["C", 0.8333, 0.1667, 0.4192], ["Si", 1.0, 0.5, 0.3779], ["Si", 0.1667, 0.8333, 0.3779], ["Si", 0.0, 0.0, 0.3779], ["Si", 0.1667, 0.3333, 0.3779], ["Si", 0.3333, 0.6667, 0.3779], ["Si", 0.3333, 0.1667, 0.3779], ["Si", 0.5, 0.5, 0.3779], ["Si", 0.6667, 0.8333, 0.3779], ["Si", 0.5, 1.0, 0.3779], ["Si", 0.6667, 0.3333, 0.3779], ["Si", 0.8333, 0.6667, 0.3779], ["Si", 0.8333, 0.1667, 0.3779], ["C", 0.1667, 0.6667, 0.3642], ["C", 0.3333, 0.0, 0.3642], ["C", 0.1667, 0.1667, 0.3642], ["C", 0.3333, 0.5, 0.3642], ["C", 0.5, 0.8333, 0.3642], ["C", 0.5, 0.3333, 0.3642], ["C", 0.6667, 0.6667, 0.3642], ["C", 0.8333, 0.0, 0.3642], ["C", 0.6667, 0.1667, 0.3642], ["C", 0.8333, 0.5, 0.3642], ["C", 0.0, 0.8333, 0.3642], ["C", 0.0, 0.3333, 0.3642], ["H", 0.1667, 0.6667, 0.3408], ["H", 0.3333, 0.0, 0.3408], ["H", 0.1667, 0.1667, 0.3408], ["H", 0.3333, 0.5, 0.3408], ["H", 0.5, 0.8333, 0.3408], ["H", 0.5, 0.3333, 0.3408], ["H", 0.6667, 0.6667, 0.3408], ["H", 0.8333, 0.0, 0.3408], ["H", 0.6667, 0.1667, 0.3408], ["H", 0.8333, 0.5, 0.3408], ["H", 0.0, 0.8333, 0.3408], ["H", 0.0, 0.3333, 0.3408], ["Si", 0.0, 0.5018, 0.9995], ["Si", 0.1769, 0.8442, 0.9959], ["Si", 0.9999, 0.0035, 0.0034], ["Si", 0.1676, 0.3312, 0.9998], ["Si", 0.3299, 0.6619, 0.9975], ["Si", 0.3408, 0.1723, 0.9989], ["Si", 0.5051, 0.5056, 0.9995], ["Si", 0.6703, 0.8381, 0.0017], ["Si", 0.5037, 0.0018, 0.9989], ["Si", 0.6674, 0.3372, 0.0014], ["Si", 0.8378, 0.6723, 0.0007], ["Si", 0.8335, 0.1691, 0.0012], ["C", 0.1683, 0.6708, 0.0112], ["C", 0.3396, 0.0046, 0.0125], ["C", 0.1718, 0.1688, 0.0139], ["C", 0.3346, 0.5006, 0.0126], ["C", 0.4981, 0.8317, 0.0123], ["C", 0.5022, 0.3387, 0.0137], ["C", 0.6706, 0.6714, 0.0141], ["C", 0.8325, 0.0039, 0.0155], ["C", 0.6661, 0.168, 0.0143], ["C", 0.8356, 0.5041, 0.014], ["C", 0.0063, 0.8365, 0.0135], ["C", 0.0021, 0.3356, 0.0135], ["Si", 0.167, 0.6679, 0.0537], ["Si", 0.3343, 0.0005, 0.0542], ["Si", 0.1683, 0.1675, 0.055], ["Si", 0.3335, 0.5004, 0.0544], ["Si", 0.4989, 0.8327, 0.0544], ["Si", 0.5, 0.3341, 0.0549], ["Si", 0.6673, 0.6673, 0.0552], ["Si", 0.8328, 0.0007, 0.0559], ["Si", 0.6659, 0.1664, 0.0551], ["Si", 0.834, 0.5009, 0.055], ["Si", 0.0018, 0.8334, 0.0547], ["Si", 0.0004, 0.3338, 0.0548], ["C", 0.1667, 0.5, 0.0685], ["C", 0.3333, 0.8333, 0.0685], ["C", 0.1667, 1.0, 0.0685], ["C", 0.3333, 0.3333, 0.0685], ["C", 0.5, 0.6667, 0.0685], ["C", 0.5, 0.1667, 0.0685], ["C", 0.6667, 0.5, 0.0685], ["C", 0.8333, 0.8333, 0.0685], ["C", 0.6667, 1.0, 0.0685], ["C", 0.8333, 0.3333, 0.0685], ["C", 0.0, 0.6667, 0.0685], ["C", 0.0, 0.1667, 0.0685], ["Si", 0.1667, 0.5, 0.1098], ["Si", 0.3333, 0.8333, 0.1098], ["Si", 0.1667, 1.0, 0.1098], ["Si", 0.3333, 0.3333, 0.1098], ["Si", 0.5, 0.6667, 0.1098], ["Si", 0.5, 0.1667, 0.1098], ["Si", 0.6667, 0.5, 0.1098], ["Si", 0.8333, 0.8333, 0.1098], ["Si", 0.6667, 1.0, 0.1098], ["Si", 0.8333, 0.3333, 0.1098], ["Si", 0.0, 0.6667, 0.1098], ["Si", 0.0, 0.1667, 0.1098], ["C", 0.1667, 0.6667, 0.1235], ["C", 0.3333, 0.0, 0.1235], ["C", 0.1667, 0.1667, 0.1235], ["C", 0.3333, 0.5, 0.1235], ["C", 0.5, 0.8333, 0.1235], ["C", 0.5, 0.3333, 0.1235], ["C", 0.6667, 0.6667, 0.1235], ["C", 0.8333, 0.0, 0.1235], ["C", 0.6667, 0.1667, 0.1235], ["C", 0.8333, 0.5, 0.1235], ["C", 0.0, 0.8333, 0.1235], ["C", 0.0, 0.3333, 0.1235], ["Si", 0.1667, 0.6667, 0.1647], ["Si", 0.3333, 0.0, 0.1647], ["Si", 0.1667, 0.1667, 0.1647], ["Si", 0.3333, 0.5, 0.1647], ["Si", 0.5, 0.8333, 0.1647], ["Si", 0.5, 0.3333, 0.1647], ["Si", 0.6667, 0.6667, 0.1647], ["Si", 0.8333, 0.0, 0.1647], ["Si", 0.6667, 0.1667, 0.1647], ["Si", 0.8333, 0.5, 0.1647], ["Si", 0.0, 0.8333, 0.1647], ["Si", 0.0, 0.3333, 0.1647], ["C", 1.0, 0.5, 0.1783], ["C", 0.1667, 0.8333, 0.1783], ["C", 0.0, 0.0, 0.1783], ["C", 0.1667, 0.3333, 0.1783], ["C", 0.3333, 0.6667, 0.1783], ["C", 0.3333, 0.1667, 0.1783], ["C", 0.5, 0.5, 0.1783], ["C", 0.6667, 0.8333, 0.1783], ["C", 0.5, 1.0, 0.1783], ["C", 0.6667, 0.3333, 0.1783], ["C", 0.8333, 0.6667, 0.1783], ["C", 0.8333, 0.1667, 0.1783], ["Si", 1.0, 0.5, 0.2196], ["Si", 0.1667, 0.8333, 0.2196], ["Si", 0.0, 0.0, 0.2196], ["Si", 0.1667, 0.3333, 0.2196], ["Si", 0.3333, 0.6667, 0.2196], ["Si", 0.3333, 0.1667, 0.2196], ["Si", 0.5, 0.5, 0.2196], ["Si", 0.6667, 0.8333, 0.2196], ["Si", 0.5, 1.0, 0.2196], ["Si", 0.6667, 0.3333, 0.2196], ["Si", 0.8333, 0.6667, 0.2196], ["Si", 0.8333, 0.1667, 0.2196], ["C", 0.1667, 0.6667, 0.2333], ["C", 0.3333, 0.0, 0.2333], ["C", 0.1667, 0.1667, 0.2333], ["C", 0.3333, 0.5, 0.2333], ["C", 0.5, 0.8333, 0.2333], ["C", 0.5, 0.3333, 0.2333], ["C", 0.6667, 0.6667, 0.2333], ["C", 0.8333, 0.0, 0.2333], ["C", 0.6667, 0.1667, 0.2333], ["C", 0.8333, 0.5, 0.2333], ["C", 0.0, 0.8333, 0.2333], ["C", 0.0, 0.3333, 0.2333], ["H", 0.1667, 0.6667, 0.2567], ["H", 0.3333, 0.0, 0.2567], ["H", 0.1667, 0.1667, 0.2567], ["H", 0.3333, 0.5, 0.2567], ["H", 0.5, 0.8333, 0.2567], ["H", 0.5, 0.3333, 0.2567], ["H", 0.6667, 0.6667, 0.2567], ["H", 0.8333, 0.0, 0.2567], ["H", 0.6667, 0.1667, 0.2567], ["H", 0.8333, 0.5, 0.2567], ["H", 0.0, 0.8333, 0.2567], ["H", 0.0, 0.3333, 0.2567], ["O", 0.6647, 0.5643, 0.8995], ["Hf", 0.152, 0.3124, 0.6734], ["Hf", 0.4586, 0.4198, 0.8797], ["Hf", 0.8185, 0.6299, 0.7858], ["Ge", 0.6957, 0.663, 0.7159], ["O", 0.4723, 0.9773, 0.6345], ["O", 0.2386, 0.4027, 0.7439], ["N", 0.0023, 0.2422, 0.9087], ["O", 0.7895, 0.3344, 0.9136], ["O", 0.3105, 0.4262, 0.9148], ["O", 0.163, 0.3366, 0.632], ["Ge", 0.8785, 0.5396, 0.6563], ["O", 0.6869, 0.1288, 0.7939], ["O", 0.721, 0.9922, 0.9104], ["Hf", 0.3275, 0.5893, 0.7204], ["Ge", 0.1518, 0.257, 0.9292], ["Ge", 0.18, 0.7839, 0.8117], ["O", 0.1114, 0.0961, 0.7246], ["O", 0.6757, 0.3416, 0.9659], ["Hf", 0.2693, 0.0835, 0.8592], ["O", 0.8663, 0.8329, 0.7912], ["N", 0.8213, 0.17, 0.9634], ["O", 0.4858, 0.48, 0.6333], ["N", 0.9562, 0.5721, 0.8857], ["N", 0.0678, 0.0911, 0.8548], ["Ge", 0.3318, 0.023, 0.6527], ["N", 0.7765, 0.8687, 0.7068], ["O", 0.3095, 0.6437, 0.9616], ["N", 0.6317, 0.3899, 0.8594], ["O", 0.455, 0.1484, 0.6793], ["N", 0.452, 0.7708, 0.6889], ["Hf", 0.5951, 0.8288, 0.8777], ["N", 0.768, 0.2734, 0.7343], ["Ge", 0.1351, 0.7211, 0.8801], ["N", 0.1305, 0.0782, 0.9205], ["N", 0.9761, 0.9821, 0.6394], ["O", 0.3453, 0.5422, 0.7976], ["O", 0.4896, 0.9111, 0.8626], ["O", 0.5322, 0.6397, 0.7302], ["O", 0.3838, 0.2942, 0.7819], ["Ge", 0.6788, 0.0064, 0.9464], ["O", 0.2013, 0.902, 0.8919], ["Hf", 0.5233, 0.3721, 0.6644], ["Ge", 0.3403, 0.6051, 0.9263], ["Ge", 0.9318, 0.0448, 0.721], ["N", 0.7742, 0.5898, 0.7417], ["O", 0.3694, 0.2191, 0.8951], ["N", 0.3452, 0.3067, 0.8423], ["O", 0.98, 0.004, 0.9687], ["Hf", 0.9295, 0.3456, 0.8818], ["N", 0.7628, 0.1948, 0.8593], ["O", 0.6874, 0.39, 0.7826], ["Hf", 0.3427, 0.0638, 0.9289], ["Hf", 0.5208, 0.3236, 0.814], ["O", 0.7938, 0.9043, 0.8612], ["O", 0.6651, 0.0541, 0.6849], ["O", 0.5179, 0.1079, 0.9046], ["Ge", 0.4858, 0.8135, 0.6517], ["O", 0.8569, 0.8326, 0.9141], ["O", 0.3444, 0.6731, 0.6322], ["O", 0.6731, 0.3684, 0.6338], ["O", 0.1809, 0.4874, 0.6894], ["Ge", 0.791, 0.5573, 0.8723], ["Hf", 0.9299, 0.8925, 0.8309], ["Ge", 0.6816, 0.3871, 0.7425], ["Hf", 0.6693, 0.6737, 0.9362], ["O", 0.1877, 0.9882, 0.6801], ["N", 0.1784, 0.8639, 0.6339], ["O", 0.2353, 0.6314, 0.8972], ["O", 0.8396, 0.6905, 0.9644], ["O", 0.1684, 0.3272, 0.9645], ["N", 0.2098, 0.7088, 0.8451], ["O", 0.0191, 0.6701, 0.7932], ["Ge", 0.5073, 0.6375, 0.8174], ["O", 0.2737, 0.7094, 0.7425], ["O", 0.5135, 0.3124, 0.7255], ["N", 0.9338, 0.162, 0.6883], ["N", 0.6644, 0.863, 0.6371], ["O", 0.3629, 0.1836, 0.9636], ["O", 0.8499, 0.6913, 0.8446], ["Ge", 0.0341, 0.856, 0.657], ["O", 0.6138, 0.5579, 0.8091], ["O", 0.358, 0.1779, 0.6315], ["N", 0.1935, 0.8748, 0.9586], ["N", 0.5217, 0.7145, 0.9163], ["Ge", 0.6085, 0.895, 0.7095], ["N", 0.1163, 0.3995, 0.8535], ["Hf", 0.3152, 0.138, 0.7145], ["O", 0.5149, 0.9967, 0.9616], ["Ge", 0.7257, 0.1165, 0.7581], ["O", 0.8789, 0.0968, 0.7527], ["O", 0.6782, 0.8515, 0.965], ["O", 0.6553, 0.555, 0.6842], ["Ge", 0.8224, 0.3342, 0.9495], ["O", 0.5261, 0.5281, 0.9642], ["Ge", 0.6041, 0.1991, 0.8707], ["Hf", 0.0173, 0.8812, 0.9436], ["O", 0.5951, 0.8246, 0.8163], ["N", 0.3554, 0.88, 0.7945], ["O", 0.9909, 0.5042, 0.6334], ["Ge", 0.2713, 0.3695, 0.7788], ["O", 0.3248, 0.9981, 0.7396], ["N", 0.4503, 0.6094, 0.8571], ["O", 0.1382, 0.9128, 0.8293], ["O", 0.1169, 0.2526, 0.7997], ["Ge", 0.8312, 0.02, 0.6546], ["Ge", 0.1564, 0.2703, 0.8374], ["Ge", 0.7987, 0.2353, 0.6964], ["O", 0.9666, 0.6978, 0.6795], ["Ge", 0.2624, 0.5778, 0.8562], ["O", 0.9814, 0.4849, 0.9638], ["Ge", 0.3796, 0.8851, 0.7552], ["Hf", 0.9377, 0.0382, 0.8939], ["N", 0.4637, 0.127, 0.8385], ["Hf", 0.5388, 0.985, 0.8209], ["O", 0.8072, 0.393, 0.6819], ["O", 0.8495, 0.6645, 0.6324], ["O", 0.3288, 0.3114, 0.685], ["O", 0.846, 0.1688, 0.6335], ["N", 0.5703, 0.9483, 0.7445]]}, "structure_after_r2scan": {"lattice_angstrom": [[9.228, 5.328, 0.0], [-9.228, 5.328, 0.0], [0.0, 0.0, 45.865]], "sites_fractional": [["Si", 0.9976, 0.4997, 0.5976], ["Si", 0.1665, 0.8342, 0.5965], ["Si", 0.9953, 0.9943, 0.5999], ["Si", 0.1651, 0.3322, 0.5969], ["Si", 0.3313, 0.6637, 0.5963], ["Si", 0.3355, 0.1678, 0.5957], ["Si", 0.4953, 0.4959, 0.5983], ["Si", 0.6659, 0.8356, 0.5988], ["Si", 0.4951, 0.9954, 0.5975], ["Si", 0.6677, 0.3392, 0.5982], ["Si", 0.8332, 0.6646, 0.5964], ["Si", 0.8348, 0.1668, 0.5983], ["C", 0.1652, 0.6655, 0.5839], ["C", 0.3339, 1.0, 0.5829], ["C", 0.164, 0.1627, 0.5848], ["C", 0.3317, 0.498, 0.5834], ["C", 0.4993, 0.8325, 0.5836], ["C", 0.5009, 0.3342, 0.5832], ["C", 0.6646, 0.6664, 0.5855], ["C", 0.8333, 0.9996, 0.5845], ["C", 0.665, 0.1667, 0.5863], ["C", 0.8325, 0.4991, 0.5829], ["C", 0.9983, 0.8327, 0.5837], ["C", 0.9985, 0.3334, 0.584], ["Si", 0.166, 0.6661, 0.5427], ["Si", 0.3337, 0.9999, 0.5422], ["Si", 0.1654, 0.1651, 0.543], ["Si", 0.3332, 0.4995, 0.5426], ["Si", 0.5002, 0.8334, 0.5426], ["Si", 0.5006, 0.3338, 0.5424], ["Si", 0.666, 0.6667, 0.5433], ["Si", 0.8337, 0.9997, 0.5431], ["Si", 0.6662, 0.1667, 0.5434], ["Si", 0.8331, 0.4996, 0.5423], ["Si", 0.9996, 0.8338, 0.5427], ["Si", 0.9996, 0.3334, 0.5428], ["C", 0.1667, 0.5, 0.529], ["C", 0.3333, 0.8333, 0.529], ["C", 0.1667, 1.0, 0.529], ["C", 0.3333, 0.3333, 0.529], ["C", 0.5, 0.6667, 0.529], ["C", 0.5, 0.1667, 0.529], ["C", 0.6667, 0.5, 0.529], ["C", 0.8333, 0.8333, 0.529], ["C", 0.6667, 1.0, 0.529], ["C", 0.8333, 0.3333, 0.529], ["C", 0.0, 0.6667, 0.529], ["C", 0.0, 0.1667, 0.529], ["Si", 0.1667, 0.5, 0.4877], ["Si", 0.3333, 0.8333, 0.4877], ["Si", 0.1667, 1.0, 0.4877], ["Si", 0.3333, 0.3333, 0.4877], ["Si", 0.5, 0.6667, 0.4877], ["Si", 0.5, 0.1667, 0.4877], ["Si", 0.6667, 0.5, 0.4877], ["Si", 0.8333, 0.8333, 0.4877], ["Si", 0.6667, 1.0, 0.4877], ["Si", 0.8333, 0.3333, 0.4877], ["Si", 0.0, 0.6667, 0.4877], ["Si", 0.0, 0.1667, 0.4877], ["C", 0.1667, 0.6667, 0.474], ["C", 0.3333, 0.0, 0.474], ["C", 0.1667, 0.1667, 0.474], ["C", 0.3333, 0.5, 0.474], ["C", 0.5, 0.8333, 0.474], ["C", 0.5, 0.3333, 0.474], ["C", 0.6667, 0.6667, 0.474], ["C", 0.8333, 0.0, 0.474], ["C", 0.6667, 0.1667, 0.474], ["C", 0.8333, 0.5, 0.474], ["C", 0.0, 0.8333, 0.474], ["C", 0.0, 0.3333, 0.474], ["Si", 0.1667, 0.6667, 0.4328], ["Si", 0.3333, 0.0, 0.4328], ["Si", 0.1667, 0.1667, 0.4328], ["Si", 0.3333, 0.5, 0.4328], ["Si", 0.5, 0.8333, 0.4328], ["Si", 0.5, 0.3333, 0.4328], ["Si", 0.6667, 0.6667, 0.4328], ["Si", 0.8333, 0.0, 0.4328], ["Si", 0.6667, 0.1667, 0.4328], ["Si", 0.8333, 0.5, 0.4328], ["Si", 0.0, 0.8333, 0.4328], ["Si", 0.0, 0.3333, 0.4328], ["C", 1.0, 0.5, 0.4192], ["C", 0.1667, 0.8333, 0.4192], ["C", 0.0, 0.0, 0.4192], ["C", 0.1667, 0.3333, 0.4192], ["C", 0.3333, 0.6667, 0.4192], ["C", 0.3333, 0.1667, 0.4192], ["C", 0.5, 0.5, 0.4192], ["C", 0.6667, 0.8333, 0.4192], ["C", 0.5, 1.0, 0.4192], ["C", 0.6667, 0.3333, 0.4192], ["C", 0.8333, 0.6667, 0.4192], ["C", 0.8333, 0.1667, 0.4192], ["Si", 1.0, 0.5, 0.3779], ["Si", 0.1667, 0.8333, 0.3779], ["Si", 0.0, 0.0, 0.3779], ["Si", 0.1667, 0.3333, 0.3779], ["Si", 0.3333, 0.6667, 0.3779], ["Si", 0.3333, 0.1667, 0.3779], ["Si", 0.5, 0.5, 0.3779], ["Si", 0.6667, 0.8333, 0.3779], ["Si", 0.5, 1.0, 0.3779], ["Si", 0.6667, 0.3333, 0.3779], ["Si", 0.8333, 0.6667, 0.3779], ["Si", 0.8333, 0.1667, 0.3779], ["C", 0.1667, 0.6667, 0.3642], ["C", 0.3333, 0.0, 0.3642], ["C", 0.1667, 0.1667, 0.3642], ["C", 0.3333, 0.5, 0.3642], ["C", 0.5, 0.8333, 0.3642], ["C", 0.5, 0.3333, 0.3642], ["C", 0.6667, 0.6667, 0.3642], ["C", 0.8333, 0.0, 0.3642], ["C", 0.6667, 0.1667, 0.3642], ["C", 0.8333, 0.5, 0.3642], ["C", 0.0, 0.8333, 0.3642], ["C", 0.0, 0.3333, 0.3642], ["H", 0.1667, 0.6667, 0.3408], ["H", 0.3333, 0.0, 0.3408], ["H", 0.1667, 0.1667, 0.3408], ["H", 0.3333, 0.5, 0.3408], ["H", 0.5, 0.8333, 0.3408], ["H", 0.5, 0.3333, 0.3408], ["H", 0.6667, 0.6667, 0.3408], ["H", 0.8333, 0.0, 0.3408], ["H", 0.6667, 0.1667, 0.3408], ["H", 0.8333, 0.5, 0.3408], ["H", 0.0, 0.8333, 0.3408], ["H", 0.0, 0.3333, 0.3408], ["Si", 0.9985, 0.4988, 0.9994], ["Si", 0.1749, 0.841, 0.9962], ["Si", 0.9981, 0.0006, 0.0031], ["Si", 0.1658, 0.3284, 0.9996], ["Si", 0.328, 0.659, 0.9976], ["Si", 0.3389, 0.1693, 0.9991], ["Si", 0.5028, 0.502, 0.9997], ["Si", 0.6683, 0.8347, 0.0017], ["Si", 0.5017, 0.9993, 0.9992], ["Si", 0.6659, 0.3347, 0.0012], ["Si", 0.8358, 0.6693, 0.0009], ["Si", 0.8319, 0.1663, 0.0012], ["C", 0.1668, 0.668, 0.0113], ["C", 0.3379, 0.0021, 0.0127], ["C", 0.1698, 0.1662, 0.0138], ["C", 0.3328, 0.4979, 0.0126], ["C", 0.4967, 0.8293, 0.0123], ["C", 0.5008, 0.3359, 0.0138], ["C", 0.6685, 0.6686, 0.0141], ["C", 0.8312, 0.0011, 0.0153], ["C", 0.665, 0.1661, 0.0143], ["C", 0.8343, 0.5017, 0.014], ["C", 0.0043, 0.8342, 0.0137], ["C", 0.001, 0.3332, 0.0134], ["Si", 0.1666, 0.6672, 0.0537], ["Si", 0.3341, 0.0001, 0.0542], ["Si", 0.168, 0.1669, 0.0549], ["Si", 0.3331, 0.4997, 0.0543], ["Si", 0.4985, 0.8322, 0.0544], ["Si", 0.4998, 0.3336, 0.0548], ["Si", 0.667, 0.667, 0.0551], ["Si", 0.8325, 0.0003, 0.0557], ["Si", 0.6656, 0.1661, 0.0551], ["Si", 0.8338, 0.5006, 0.055], ["Si", 0.0016, 0.833, 0.0547], ["Si", 0.0002, 0.3333, 0.0547], ["C", 0.1667, 0.5, 0.0685], ["C", 0.3333, 0.8333, 0.0685], ["C", 0.1667, 1.0, 0.0685], ["C", 0.3333, 0.3333, 0.0685], ["C", 0.5, 0.6667, 0.0685], ["C", 0.5, 0.1667, 0.0685], ["C", 0.6667, 0.5, 0.0685], ["C", 0.8333, 0.8333, 0.0685], ["C", 0.6667, 1.0, 0.0685], ["C", 0.8333, 0.3333, 0.0685], ["C", 0.0, 0.6667, 0.0685], ["C", 0.0, 0.1667, 0.0685], ["Si", 0.1667, 0.5, 0.1098], ["Si", 0.3333, 0.8333, 0.1098], ["Si", 0.1667, 1.0, 0.1098], ["Si", 0.3333, 0.3333, 0.1098], ["Si", 0.5, 0.6667, 0.1098], ["Si", 0.5, 0.1667, 0.1098], ["Si", 0.6667, 0.5, 0.1098], ["Si", 0.8333, 0.8333, 0.1098], ["Si", 0.6667, 1.0, 0.1098], ["Si", 0.8333, 0.3333, 0.1098], ["Si", 0.0, 0.6667, 0.1098], ["Si", 0.0, 0.1667, 0.1098], ["C", 0.1667, 0.6667, 0.1235], ["C", 0.3333, 0.0, 0.1235], ["C", 0.1667, 0.1667, 0.1235], ["C", 0.3333, 0.5, 0.1235], ["C", 0.5, 0.8333, 0.1235], ["C", 0.5, 0.3333, 0.1235], ["C", 0.6667, 0.6667, 0.1235], ["C", 0.8333, 0.0, 0.1235], ["C", 0.6667, 0.1667, 0.1235], ["C", 0.8333, 0.5, 0.1235], ["C", 0.0, 0.8333, 0.1235], ["C", 0.0, 0.3333, 0.1235], ["Si", 0.1667, 0.6667, 0.1647], ["Si", 0.3333, 0.0, 0.1647], ["Si", 0.1667, 0.1667, 0.1647], ["Si", 0.3333, 0.5, 0.1647], ["Si", 0.5, 0.8333, 0.1647], ["Si", 0.5, 0.3333, 0.1647], ["Si", 0.6667, 0.6667, 0.1647], ["Si", 0.8333, 0.0, 0.1647], ["Si", 0.6667, 0.1667, 0.1647], ["Si", 0.8333, 0.5, 0.1647], ["Si", 0.0, 0.8333, 0.1647], ["Si", 0.0, 0.3333, 0.1647], ["C", 1.0, 0.5, 0.1783], ["C", 0.1667, 0.8333, 0.1783], ["C", 0.0, 0.0, 0.1783], ["C", 0.1667, 0.3333, 0.1783], ["C", 0.3333, 0.6667, 0.1783], ["C", 0.3333, 0.1667, 0.1783], ["C", 0.5, 0.5, 0.1783], ["C", 0.6667, 0.8333, 0.1783], ["C", 0.5, 1.0, 0.1783], ["C", 0.6667, 0.3333, 0.1783], ["C", 0.8333, 0.6667, 0.1783], ["C", 0.8333, 0.1667, 0.1783], ["Si", 1.0, 0.5, 0.2196], ["Si", 0.1667, 0.8333, 0.2196], ["Si", 0.0, 0.0, 0.2196], ["Si", 0.1667, 0.3333, 0.2196], ["Si", 0.3333, 0.6667, 0.2196], ["Si", 0.3333, 0.1667, 0.2196], ["Si", 0.5, 0.5, 0.2196], ["Si", 0.6667, 0.8333, 0.2196], ["Si", 0.5, 1.0, 0.2196], ["Si", 0.6667, 0.3333, 0.2196], ["Si", 0.8333, 0.6667, 0.2196], ["Si", 0.8333, 0.1667, 0.2196], ["C", 0.1667, 0.6667, 0.2333], ["C", 0.3333, 0.0, 0.2333], ["C", 0.1667, 0.1667, 0.2333], ["C", 0.3333, 0.5, 0.2333], ["C", 0.5, 0.8333, 0.2333], ["C", 0.5, 0.3333, 0.2333], ["C", 0.6667, 0.6667, 0.2333], ["C", 0.8333, 0.0, 0.2333], ["C", 0.6667, 0.1667, 0.2333], ["C", 0.8333, 0.5, 0.2333], ["C", 0.0, 0.8333, 0.2333], ["C", 0.0, 0.3333, 0.2333], ["H", 0.1667, 0.6667, 0.2567], ["H", 0.3333, 0.0, 0.2567], ["H", 0.1667, 0.1667, 0.2567], ["H", 0.3333, 0.5, 0.2567], ["H", 0.5, 0.8333, 0.2567], ["H", 0.5, 0.3333, 0.2567], ["H", 0.6667, 0.6667, 0.2567], ["H", 0.8333, 0.0, 0.2567], ["H", 0.6667, 0.1667, 0.2567], ["H", 0.8333, 0.5, 0.2567], ["H", 0.0, 0.8333, 0.2567], ["H", 0.0, 0.3333, 0.2567], ["O", 0.6593, 0.5516, 0.8997], ["Hf", 0.1422, 0.2948, 0.6728], ["Hf", 0.4524, 0.4039, 0.8803], ["Hf", 0.8105, 0.6094, 0.7867], ["Ge", 0.6929, 0.6439, 0.7158], ["O", 0.4656, 0.9687, 0.6346], ["O", 0.235, 0.3826, 0.7436], ["N", 0.9961, 0.2294, 0.9084], ["O", 0.7875, 0.3273, 0.9135], ["O", 0.3046, 0.4135, 0.9148], ["O", 0.1624, 0.3286, 0.6319], ["Ge", 0.8636, 0.5214, 0.6558], ["O", 0.6768, 0.1089, 0.7941], ["O", 0.714, 0.9789, 0.9107], ["Hf", 0.3189, 0.5676, 0.7197], ["Ge", 0.1449, 0.2451, 0.9294], ["Ge", 0.1713, 0.7662, 0.8121], ["O", 0.1038, 0.0754, 0.7258], ["O", 0.6739, 0.3382, 0.9657], ["Hf", 0.261, 0.0676, 0.86], ["O", 0.8575, 0.811, 0.7914], ["N", 0.8172, 0.1645, 0.9632], ["O", 0.4829, 0.4741, 0.6333], ["N", 0.9521, 0.5614, 0.8859], ["N", 0.06, 0.0755, 0.8547], ["Ge", 0.3236, 0.012, 0.6526], ["N", 0.7702, 0.8481, 0.7076], ["O", 0.3045, 0.6374, 0.9617], ["N", 0.6251, 0.373, 0.86], ["O", 0.4486, 0.137, 0.6792], ["N", 0.4449, 0.7545, 0.6886], ["Hf", 0.5907, 0.8138, 0.8784], ["N", 0.754, 0.2499, 0.7345], ["Ge", 0.1318, 0.7089, 0.8807], ["N", 0.1259, 0.0679, 0.9202], ["N", 0.9699, 0.9722, 0.6392], ["O", 0.3385, 0.5215, 0.7975], ["O", 0.4875, 0.8957, 0.8624], ["O", 0.5253, 0.6201, 0.728], ["O", 0.3733, 0.2709, 0.7825], ["Ge", 0.6745, 0.0001, 0.9465], ["O", 0.1984, 0.8892, 0.8929], ["Hf", 0.5111, 0.3579, 0.6638], ["Ge", 0.3351, 0.5918, 0.927], ["Ge", 0.9249, 0.025, 0.7212], ["N", 0.7655, 0.5692, 0.7422], ["O", 0.3657, 0.2048, 0.8957], ["N", 0.3381, 0.2901, 0.8429], ["O", 0.978, 0.997, 0.9684], ["Hf", 0.9254, 0.3349, 0.8815], ["N", 0.7597, 0.1818, 0.8598], ["O", 0.6787, 0.37, 0.7832], ["Hf", 0.3418, 0.0539, 0.93], ["Hf", 0.5113, 0.3033, 0.8145], ["O", 0.7858, 0.886, 0.861], ["O", 0.6599, 0.0338, 0.6851], ["O", 0.5142, 0.0924, 0.9053], ["Ge", 0.4805, 0.805, 0.6517], ["O", 0.8515, 0.8209, 0.9141], ["O", 0.3403, 0.6665, 0.6318], ["O", 0.6775, 0.3711, 0.6343], ["O", 0.1703, 0.4679, 0.6892], ["Ge", 0.7844, 0.5418, 0.8726], ["Hf", 0.9216, 0.8754, 0.831], ["Ge", 0.6732, 0.3671, 0.7431], ["Hf", 0.6655, 0.6626, 0.9365], ["O", 0.1793, 0.9763, 0.6797], ["N", 0.1733, 0.8576, 0.6333], ["O", 0.2302, 0.6163, 0.8973], ["O", 0.8369, 0.6852, 0.9648], ["O", 0.1647, 0.3218, 0.9641], ["N", 0.2069, 0.6962, 0.8456], ["O", 0.0111, 0.6495, 0.7938], ["Ge", 0.4998, 0.6192, 0.8173], ["O", 0.2664, 0.6846, 0.7429], ["O", 0.5033, 0.2924, 0.7269], ["N", 0.9265, 0.1432, 0.6888], ["N", 0.6593, 0.8583, 0.6368], ["O", 0.3603, 0.1781, 0.9637], ["O", 0.8409, 0.6724, 0.8441], ["Ge", 0.0233, 0.8392, 0.6561], ["O", 0.6048, 0.5377, 0.8095], ["O", 0.3581, 0.1717, 0.6315], ["N", 0.1897, 0.8691, 0.9589], ["N", 0.5156, 0.7003, 0.9167], ["Ge", 0.6014, 0.8706, 0.71], ["N", 0.1103, 0.3864, 0.8532], ["Hf", 0.3072, 0.12, 0.7149], ["O", 0.5109, 0.9926, 0.9617], ["Ge", 0.7151, 0.0944, 0.7583], ["O", 0.8699, 0.0775, 0.7525], ["O", 0.6744, 0.8458, 0.9648], ["O", 0.6558, 0.5356, 0.6839], ["Ge", 0.82, 0.3292, 0.9494], ["O", 0.5218, 0.5206, 0.9644], ["Ge", 0.598, 0.1811, 0.8711], ["Hf", 0.0133, 0.8725, 0.9434], ["O", 0.5828, 0.8053, 0.8142], ["N", 0.3447, 0.8651, 0.794], ["O", 0.9855, 0.4978, 0.6332], ["Ge", 0.2634, 0.3492, 0.7787], ["O", 0.3168, 0.9739, 0.7378], ["N", 0.4449, 0.5938, 0.8571], ["O", 0.1294, 0.8946, 0.8302], ["O", 0.1085, 0.235, 0.7996], ["Ge", 0.825, 0.0103, 0.6546], ["Ge", 0.1492, 0.2551, 0.8374], ["Ge", 0.7907, 0.2164, 0.6969], ["O", 0.9587, 0.6818, 0.679], ["Ge", 0.2581, 0.5635, 0.8564], ["O", 0.9788, 0.4801, 0.9637], ["Ge", 0.3702, 0.8625, 0.7548], ["Hf", 0.9298, 0.0255, 0.8939], ["N", 0.455, 0.1083, 0.8392], ["Hf", 0.5272, 0.9643, 0.8205], ["O", 0.8098, 0.3767, 0.6821], ["O", 0.8521, 0.6636, 0.6321], ["O", 0.3205, 0.2991, 0.6853], ["O", 0.8455, 0.1628, 0.634], ["N", 0.5615, 0.9242, 0.7449]]}, "definitions": "The barrier for holes is the channel's valence edge less the insulator's, and that for electrons is the insulator's conduction edge less the channel's. By our own rule, the glass's valence edge passes over one filled level for every 20 anions, which in oxides usually puts it 0.2 to 0.7 eV under the highest, and with nitrogen can put it further. Its conduction edge passes over up to as many empty levels that are spread over fewer than ten atoms.", "run_times": ["r²SCAN and HSE06 on the channel's crystal (8 atoms): 8 s on 16 vCPUs (Intel Xeon).", "melt, quench and vibrations of the glass with PET-MAD, 6 runs (110 atoms): 1,644 to 1,852 s each on 4 vCPUs (AMD EPYC, Intel Xeon).", "r²SCAN relaxation of the glass in the DFT code, with no result: 1,956 s on 16 vCPUs (Intel Xeon).", "r²SCAN relaxation of the glass in the DFT code, 5 runs (110 atoms): 235 to 1,003 s each on 16 vCPUs (AMD EPYC, Intel Xeon).", "levels of the glass in the DFT code, once with HSE06 and twice with dielectric-dependent PBE0, 5 runs (110 atoms): 436 to 1,195 s each on 16 vCPUs (AMD EPYC, Intel Xeon).", "melt and quench of the insulator on the channel with PET-MAD, 10 runs (288 atoms): 1,057 to 2,010 s each on 16 vCPUs (AMD EPYC, Intel Xeon).", "r²SCAN relaxation of the stack in the DFT code, 10 runs (384 atoms): 260 to 846 s each on 16 vCPUs (AMD EPYC, Intel Xeon)."]}